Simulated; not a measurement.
{"fragment": "SiCl4", "formula": "SiCl4", "face": "CoSi₂(111)", "about": "Part of a network of reactions for the thermal atomic layer deposition of CoSi2 on itself. The slab was cut from the crystal at rev-vdW-DF2's lattice (a = 5.349 Å), and is 10.7 Å thick, with its lowest 50% of atoms held and Si outermost. In rev-vdW-DF2 it had the lowest surface energy of 18 endings of 9 low-index faces that aren't polar, each in its smallest cell, at chemical potentials midway between those of the film's equilibria with its two neighbouring solids. In rev-vdW-DF2's tests of this slab with Cl, CO and an adatom, a finer k-mesh than the energies' moved an energy of adsorption by up to 0.02 eV (1.6%), a wider cell (where the site was the same) by 0.01 eV (1.2%), and more held layers by 0.09 eV (7.5%), where the percentages are of those energies' mean size.", "method": "Plane-wave PAW DFT. rev-vdW-DF2 made the structures and vibrations, from starts that learned potentials proposed, and r²SCAN+rVV10, optB88-vdW and RPBE are single points on those structures. optB88-vdW is close kin to rev-vdW-DF2, so their agreement shows little, and RPBE has no dispersion, so it binds large fragments too weakly. A star marks what is adsorbed. Each fragment is alone in its cell on a clean face, where a film that grows is crowded and rough. Energies are electronic, with no zero-point energy unless they say so. The slab is Co36Si72, with its lowest 54 atoms held, in a cell of 1.12 nm² by 30 Å, with a dipole correction. Its k-mesh is 2×2 shifted for structures and 3×3 shifted for energies, which are extrapolated from a Gaussian smearing of 0.2 eV. Each energy had a search for lower electronic states. rev-vdW-DF2's also tested for a magnet, and the other methods have spin only where it found one. Free molecules and solids were relaxed in rev-vdW-DF2 too, in cells and meshes of their own, and each method has one cutoff for them and the slab. Atoms count as bonded within 1.22 times the sum of their covalent radii plus 0.1 Å, and hollows of different stacking aren't told apart. Wavenumbers are with the slab held still, so by the reduced mass the stretch of a bond to one of its atoms is too low, by up to about half where that atom is much the lighter.", "search": "The learned potential PET-MAD relaxed 112 starts, which were made by bringing the free molecule down onto the face, so a form that lies behind a barrier isn't among them. It then tried 96 changes to the lowest. Another learned potential relaxed 144 more starts. DFT relaxed 5 of the proposed structures.", "known_errors": ["Against 9 binding energies of H, O and small molecules on Ru, Rh and Ir, derived from measurements, the mean absolute error was 0.33 eV (29% of the mean size) in rev-vdW-DF2, 0.49 (43%) in r²SCAN+rVV10, 0.33 (29%) in optB88-vdW and 0.29 (25%) in RPBE. In rev-vdW-DF2, all of them were too strong. RPBE's error is mostly that of NH₃ and two alkanes, which it binds too weakly or not at all. In rev-vdW-DF2, 7 differences between them of over 0.2 eV (0.61 on average) were 25% off, and 100% had the right sign. So rev-vdW-DF2 missed our pass mark (0.2 eV and 25%, with differences under 50% off and 85% right in sign). Trends between faces are barely tested. No measured case had a halogen, a precursor or a large ligand, or was on Mo or a compound.", "A random 75 early fragments were searched again, about three times as hard and from another seed. In rev-vdW-DF2 that found a state over 0.1 eV lower (3% of a mean formation energy) in 6 of them, by at most 0.8 eV. The larger ones among them had had about 50 to 65 starts on PET-MAD, where later ones have 112."], "adsorption_energy_eV": {"reaction": "SiCl4(g) → SiCl4*", "rev-vdW-DF2": -0.4, "r²SCAN+rVV10": -0.42, "optB88-vdW": -0.51, "RPBE": 0.22, "range": "0.73 eV, 188% of their mean size (0.11 eV without RPBE)", "signs": "differ, but only by RPBE's"}, "formation_energy_eV": {"reaction": "4 HCl(g) + SiH4(g) → SiCl4* + 4 H2(g)", "rev-vdW-DF2": -3.56, "r²SCAN+rVV10": -3.74, "optB88-vdW": -3.77, "RPBE": -2.53, "range": "1.24 eV, 36% of their mean size (0.21 eV without RPBE)", "signs": "agree"}, "desorption": {"about": "Whole, by detailed balance with an ideal gas, assuming that every collision sticks with no barrier, on 15 sites a nm². It may react sooner. The adsorbate's atoms vibrate harmonically on a rigid slab, with imaginary modes and those under 50 cm⁻¹ raised to that, which understates the entropy of what is loosely bound.", "°C": [200, 300, 400], "rev-vdW-DF2_zero_point_change_on_adsorbing_eV": 0.02, "free_energy_of_adsorption_at_10_Pa_eV": {"rev-vdW-DF2": [0.77, 1.0, 1.23], "r²SCAN+rVV10": [0.76, 0.99, 1.21], "optB88-vdW": [0.66, 0.89, 1.12]}, "log10_rate_constant_per_s": {"rev-vdW-DF2": [12.0, 12.6, 12.9], "r²SCAN+rVV10": [11.8, 12.4, 12.8], "optB88-vdW": [10.8, 11.6, 12.1], "range": [1.2, 1.0, 0.8]}, "unbound_at_this_structure_or_too_weakly_bound_for_a_rate_in": ["RPBE"]}, "in_rev-vdW-DF2": {"bonded": "no bond to the slab", "bonds_to_the_slab_Å": "none, and the nearest contact is 3.86 Å", "own_bonds_Å": {"Cl1–Si2": 2.03, "Si2–Cl3": 2.04, "Si2–Cl4": 2.04, "Si2–Cl5": 2.04}, "bader_charge_e": -0.05, "bader_charges_e": {"Cl1": -0.72, "Si2": 2.86, "Cl3": -0.73, "Cl4": -0.73, "Cl5": -0.73}, "work_function_eV": {"clean": 5.15, "with_it": 5.06}, "largest_move_of_a_slab_atom_Å": 0.01, "wavenumbers_cm-1": "12 13 13 34 35 35 140 140 205 206 207 394 578 579 593", "poses_and_their_eV_above_it_on_the_structures_mesh": [["no bond to the slab", 0.0], ["no bond to the slab", 0.02]], "structure_Å": "Cl1 0.00 0.00 5.98; Si2 0.00 0.00 3.95; Cl3 -1.66 0.96 3.27; Cl4 1.67 0.95 3.27; Cl5 -0.01 -1.93 3.27"}, "run_times": ["a search for a fragment's poses with the learned potential PET-MAD (113 atoms): 626 s on 16 vCPUs (AMD EPYC).", "relaxations with a learned potential, and not DFT (113 atoms): 12 s on one shared H100.", "rev-vdW-DF2 relaxation of a slab, 6 runs (108 to 113 atoms): 32 to 292 s each on 16 vCPUs (AMD EPYC).", "rev-vdW-DF2 single point on a slab, with a search for lower electronic states, 3 runs (108 to 113 atoms): 27 to 465 s each on 16 vCPUs (AMD EPYC).", "r²SCAN+rVV10 single point on a slab, with a search for lower electronic states, 2 runs (108 to 113 atoms): 159 to 226 s each on 16 vCPUs (AMD EPYC).", "optB88-vdW single point on a slab, with a search for lower electronic states, 2 runs (108 to 113 atoms): 43 to 92 s each on 16 vCPUs (AMD EPYC).", "RPBE single point on a slab, with a search for lower electronic states, 2 runs (108 to 113 atoms): 38 to 76 s each on 16 vCPUs (AMD EPYC).", "rev-vdW-DF2 force constants of an adsorbate by finite differences in the DFT code (113 atoms): 815 s on 16 vCPUs (AMD EPYC)."]}